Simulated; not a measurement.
{"formula": "C10H10Br2O2", "space_group": "Cc", "property": "spin–orbit splittings at the band edges", "method": {"name": "r²SCAN with spin–orbit coupling", "program": "dft", "known_error": "In our tests on 11 semiconductors with no atom heavier than tellurium, r²SCAN's split-off energies were typically 5% under the measured ones (in Carrier and Wei, arXiv:cond-mat/0403409), while its gaps are usually too narrow, and its spin splittings have had only one test against measurement (Sakano et al., arXiv:1205.3005)."}, "notes": ["The bands, and so the gap, were made self-consistent with spin–orbit coupling, with no atom moved.", "Coordinates of k are in the reciprocal axes of the conventional cell."], "caution": "The crystal's structure or ground state is in some doubt; see the notes after the results.", "structure": {"cell": {"a": 5.243, "b": 17.959, "c": 11.237, "beta": 102.6}, "sites": [["C", "4a", 0, 0.0201, 0], ["C", "4a", 0.0523, 0.2687, 0.4535], ["C", "4a", 0.0431, 0.0981, 0.3897], ["C", "4a", 0.0551, 0.0999, 0.0293], ["C", "4a", 0.0971, 0.0185, 0.4173], ["C", "4a", 0.172, 0.272, 0.7887], ["C", "4a", 0.2791, 0.3993, 0.042], ["C", "4a", 0.3086, 0.2808, 0.9232], ["C", "4a", 0.3236, 0.4802, 0.0663], ["C", "4a", 0.3683, 0.3611, 0.9562], ["H", "4a", 0.0235, 0.1327, 0.9454], ["H", "4a", -0.0019, 0.3069, 0.7643], ["H", "4a", 0.1509, 0.2638, 0.549], ["H", "4a", 0.1126, 0.2139, 0.7716], ["H", "4a", 0.1898, 0.2542, 0.3972], ["H", "4a", 0.1739, 0.262, 0.9787], ["H", "4a", 0.2599, 0.1066, 0.0762], ["H", "4a", 0.3064, 0.2865, 0.7309], ["H", "4a", 0.4326, 0.3796, 0.5886], ["H", "4a", 0.4941, 0.1732, 0.9359], ["O", "4a", 0.1433, 0.1305, 0.3163], ["O", "4a", 0.2162, 0.4865, 0.6361], ["Br", "4a", 0.0743, 0.3539, 0.1415], ["Br", "4a", 0.3183, 0.0262, 0.8264]], "relaxed_in": "r²SCAN+rVV10", "starting_structure": "a measured one from the Crystallography Open Database"}, "values": {"r²SCAN_gap_without_the_coupling_eV": 1.82, "r²SCAN_gap_with_the_coupling_eV": 1.81, "valence_top_at": "near k = (0.5, 0.33, 0)", "conduction_bottom_at": "near k = (0.44, 0.92, 0.01)", "valence_spin_splitting_meV": 5, "valence_spin_splitting_coefficient_α_eV_Å": 0.1, "conduction_spin_splitting_meV": 0}, "ground_state": {"method": "r²SCAN+rVV10", "program": "dft", "energy_above_hull_meV_per_atom": 245, "magnetic_order": "none"}, "notes_on_the_results": {"notes": ["Without the coupling, neither edge is a threefold level that lies clear of the other bands, so no split-off energy is given.", "Spins at the valence edge: the band's two branches lie 5.1 meV apart. The edge lies 0.058 Å⁻¹ from the zone-boundary point k = (0.5, 0.5, 0), where time reversal makes them meet, and 1.3 meV higher than the band there. Near that point they part by 2αk, with a linear coefficient α of 0.10 eV Å roughly along [3 1 −2] and next to nothing across it. The edge was found in a direction in which α is under 0.05 eV Å. The spins keep mostly to one axis, roughly along [1 3 −1]. Their component along it makes up 100% of their squared length, with each direction of k weighted by its splitting squared. The points that are equivalent to it, or nearly, have other axes, and over them all the share is 95%. Rashba's pattern makes up 34% of the spins' squared length, with the same weights.", "Spins at the conduction edge: the band's two branches lie within 1 meV of each other. The edge lies 0.163 Å⁻¹ from the zone-boundary point k = (0.5, 0.5, 0), where time reversal makes them meet, and 1.5 meV lower than the band there. That is more than the splitting, so the edge has been moved by something else, and no linear coefficient describes it.", "The remaining notes are on the crystal's structure and ground state.", "Its volume ends 9% smaller than in the measured structure from which it began. The calculation leaves out thermal and zero-point expansion.", "In our tests on crystals of molecules, so narrow a gap in r²SCAN+rVV10 was typically 25 to 40% narrower than HSE06's, which may itself be too narrow."]}, "run_times": {"this_property": ["r²SCAN single point, 2 runs (48 atoms): 23 s (108 k-points) and 24 s (20 k-points) on 16 vCPUs.", "r²SCAN single point with band energies, 2 runs (48 atoms, 20 k-points): 25 s (bands at 67 k-points) and 29 s (bands at 38 k-points) on 16 vCPUs.", "r²SCAN+SOC single point with band energies (48 atoms, 20 k-points, with a search for the band edges over many further k-points): 98 s on 16 vCPUs (AMD EPYC).", "Together these used 53 vCPU-minutes."]}}